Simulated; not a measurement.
{"material": "amorphous In₆₁Ga₂₄Sn₁₅ oxide", "family": "amorphous oxide semiconductors", "design": {"base": "In", "second": "Sn", "second_percent": 15, "third": "Ga", "third_percent": 24, "fourth": null, "fourth_percent": 0}, "nominal_atomic_percent": {"Ga": 9.32, "In": 23.69, "O": 61.17, "Sn": 5.83}, "method": "One cell of this glass, which learned potentials quenched from the melt and DFT then relaxed. One cell's values scatter about the glass's. Springs kept the hot anions from pairing. So fast a quench leaves more disorder than a real glass has, and the composition may really crystallise or unmix. VASP then calculated the cells in r²SCAN+rVV10 at one k-point, without spin. A cell counts as relaxed if no force is over 0.15 eV/Å. A learned potential proposes how the ions follow a strain or a field, and directions in which it slides are pinned. That can leave one cell's modulus a fifth too high. The moduli are Voigt's averages, an upper bound. Neighbours are counted within 1.32 times the cation's usual distance to its three nearest anions, and their means are over the cations. The mean bond length averages each kind of bond's median. The formation energy is from the elements' crystals and molecules, whose runs had their own cutoff and k-meshes, with no correction. The electrons' responses are plain r²SCAN's. The spectrum is of independent electrons on a finer mesh, with the empty bands raised by HSE06's shift. Tauc's line is fitted where α is 30,000 to 200,000 per cm, and no gap is given where it ends well below the cells' lowest transitions. The index is at 633 nm, from ε∞ in a finite field, with that spectrum's dispersion.", "check_against_measurements": {"summary": "Against measurements on dense films and bulk glasses of oxides and oxynitrides, this method's mean error, and its root-mean-square error in a change, were: density 1% low and 5% (45 cases); Young's modulus 18% low and 21% (29 cases); index 1% high and 3% (34 cases); dielectric constant κ 3% low and 37% (76 cases); Tauc gap 13% low and 23% (31 cases, and 1 with no value). Over amorphous materials of all sorts, they were 1% high and 2% for 50 bond lengths, and 1% high and 13% for 53 coordination numbers. No formation energy or thermal conductivity was compared.", "properties": {"density": {"bar": "met", "least_change_taken_as_resolved": "12%"}, "Young's modulus": {"bar": "missed, with an error in a change of 21% (23% among films), against a bar of 11% and 64% for predicting no change", "least_change_taken_as_resolved": "26%"}, "refractive index": {"bar": "missed, with an error in a change of 4.1% among films, against a bar of 3.5% and 19% for predicting no change", "least_change_taken_as_resolved": "7%"}, "dielectric constant κ": {"bar": "missed, with an error in a change of 37% (45% among films), against a bar of 15% and 90% for predicting no change", "least_change_taken_as_resolved": "57%"}, "mean bond length": {"bar": "missed, with an error in a change of 2.7% among films, against a bar of 2% and 22% for predicting no change", "least_change_taken_as_resolved": "4%"}, "mean coordination number": {"bar": "missed, with an error in a change of 13% (15% among films), against a bar of 10% and 69% for predicting no change", "least_change_taken_as_resolved": "17%"}}}, "atoms_in_the_cell": {"Ga": 9, "In": 23, "O": 60, "Sn": 6}, "density_g_per_cm3": 6.581, "youngs_modulus_gpa": 118.243, "mean_coordination": 5.526, "mean_bond_length_angstrom": 2.102, "formation_energy_ev_per_atom": -1.852, "bulk_modulus_gpa": 92.201, "shear_modulus_gpa": 45.964, "failures": [], "structure_from_the_learned_potential": {"cubic_cell_side_angstrom": 10.791, "positions_angstrom": {"Ga": [[9.905, 3.764, 6.667], [0.212, 9.141, 4.328], [5.179, 10.509, 0.06], [8.352, 7.445, 3.919], [2.748, 7.763, 4.201], [0.77, 3.493, 10.03], [9.294, 1.159, 5.795], [3.067, 4.186, 8.204], [10.453, 1.984, 2.905]], "In": [[2.157, 5.892, 1.252], [1.335, 6.209, 6.571], [10.112, 0.316, 10.43], [3.13, 3.385, 3.396], [7.491, 6.679, 6.982], [5.482, 1.246, 3.021], [5.426, 7.664, 2.102], [7.479, 1.934, 0.595], [7.667, 4.147, 4.147], [3.594, 2.388, 10.573], [8.865, 5.051, 1.154], [5.669, 4.426, 1.765], [6.353, 3.989, 8.906], [1.645, 8.654, 9.292], [3.896, 8.865, 7.067], [10.571, 8.066, 1.204], [4.784, 5.757, 5.344], [8.243, 10.351, 2.668], [6.624, 9.628, 5.601], [4.793, 6.613, 9.875], [9.651, 9.165, 7.215], [1.312, 0.893, 7.906], [4.31, 2.0, 6.661]], "O": [[4.359, 8.902, 0.756], [8.318, 1.204, 9.595], [5.625, 1.498, 10.009], [2.051, 5.145, 3.271], [1.224, 10.186, 3.177], [2.165, 7.866, 2.283], [3.826, 4.177, 6.554], [4.149, 1.857, 4.532], [6.751, 5.302, 5.664], [10.412, 2.013, 7.084], [6.361, 9.748, 9.513], [1.489, 2.038, 3.366], [6.289, 2.505, 7.518], [0.488, 4.572, 5.641], [4.485, 7.286, 3.844], [9.997, 4.375, 10.288], [4.354, 2.729, 1.705], [6.421, 7.26, 0.292], [10.646, 6.112, 1.934], [7.067, 8.48, 3.139], [3.125, 6.886, 5.98], [2.071, 3.897, 0.434], [1.263, 4.702, 8.468], [9.108, 6.859, 10.668], [5.717, 8.001, 6.485], [9.103, 5.88, 4.451], [8.355, 8.218, 5.66], [2.332, 1.301, 6.166], [9.665, 8.654, 3.119], [1.018, 6.923, 10.447], [8.656, 2.978, 5.545], [0.764, 1.716, 9.836], [7.342, 5.588, 2.487], [9.459, 1.248, 1.437], [0.991, 9.611, 0.395], [2.659, 10.064, 8.224], [9.242, 5.213, 7.663], [3.83, 10.638, 2.946], [8.134, 0.025, 6.868], [5.307, 0.029, 7.001], [4.342, 4.434, 9.543], [3.036, 2.338, 8.508], [6.508, 0.186, 1.406], [6.394, 5.995, 8.611], [0.839, 7.343, 4.665], [3.377, 7.48, 8.709], [4.293, 5.964, 1.088], [9.859, 3.76, 2.853], [4.922, 4.421, 3.747], [10.751, 10.142, 5.818], [9.55, 0.805, 3.993], [8.432, 7.993, 8.385], [6.896, 0.247, 4.196], [0.308, 7.448, 7.863], [10.749, 10.074, 8.734], [2.881, 9.372, 5.211], [7.132, 3.978, 0.098], [3.395, 0.362, 0.224], [6.992, 2.765, 2.598], [8.938, 9.456, 0.574]], "Sn": [[10.306, 6.08, 9.189], [2.508, 0.438, 4.407], [6.774, 0.697, 8.361], [0.112, 5.339, 3.778], [2.652, 9.774, 1.576], [7.73, 8.363, 10.183]]}}, "structure_relaxed_by_dft": {"cubic_cell_side_angstrom": 10.763, "positions_angstrom": {"Ga": [[9.88, 3.744, 6.658], [0.201, 9.124, 4.319], [5.158, 10.479, 0.047], [8.32, 7.402, 3.885], [2.732, 7.74, 4.194], [0.77, 3.472, 10.001], [9.28, 1.137, 5.779], [3.063, 4.18, 8.184], [10.426, 1.974, 2.887]], "In": [[2.148, 5.879, 1.256], [1.332, 6.189, 6.558], [10.078, 0.311, 10.397], [3.133, 3.387, 3.393], [7.48, 6.665, 6.957], [5.474, 1.249, 3.008], [5.405, 7.662, 2.104], [7.452, 1.938, 0.58], [7.629, 4.131, 4.149], [3.596, 2.395, 10.542], [8.843, 5.034, 1.158], [5.663, 4.432, 1.754], [6.371, 4.003, 8.852], [1.638, 8.627, 9.264], [3.894, 8.841, 7.054], [10.541, 8.046, 1.206], [4.771, 5.747, 5.338], [8.224, 10.328, 2.647], [6.609, 9.597, 5.553], [4.774, 6.594, 9.859], [9.629, 9.13, 7.191], [1.313, 0.881, 7.884], [4.298, 1.995, 6.639]], "O": [[4.327, 8.863, 0.728], [8.293, 1.204, 9.554], [5.607, 1.495, 9.975], [2.05, 5.139, 3.277], [1.217, 10.166, 3.156], [2.16, 7.849, 2.279], [3.809, 4.168, 6.522], [4.143, 1.852, 4.515], [6.725, 5.255, 5.687], [10.389, 1.998, 7.087], [6.338, 9.712, 9.472], [1.495, 2.035, 3.338], [6.27, 2.498, 7.491], [0.496, 4.545, 5.632], [4.472, 7.26, 3.836], [9.966, 4.351, 10.271], [4.348, 2.727, 1.705], [6.405, 7.236, 0.311], [10.614, 6.097, 1.943], [7.027, 8.487, 3.158], [3.117, 6.874, 5.976], [2.076, 3.896, 0.434], [1.252, 4.695, 8.449], [9.085, 6.838, 10.641], [5.706, 7.973, 6.453], [9.079, 5.848, 4.476], [8.345, 8.196, 5.633], [2.313, 1.314, 6.142], [9.633, 8.623, 3.101], [1.017, 6.897, 10.422], [8.636, 2.953, 5.524], [0.773, 1.691, 9.824], [7.335, 5.618, 2.502], [9.426, 1.254, 1.418], [0.982, 9.591, 0.392], [2.665, 10.044, 8.211], [9.201, 5.194, 7.655], [3.839, 10.583, 2.948], [8.109, 0.012, 6.851], [5.285, 0.021, 6.966], [4.353, 4.418, 9.517], [3.031, 2.327, 8.484], [6.485, 0.18, 1.395], [6.385, 6.014, 8.6], [0.823, 7.321, 4.659], [3.361, 7.452, 8.688], [4.277, 5.95, 1.096], [9.835, 3.749, 2.851], [4.934, 4.411, 3.742], [10.727, 10.144, 5.81], [9.54, 0.773, 3.97], [8.412, 7.971, 8.363], [6.894, 0.278, 4.186], [0.301, 7.428, 7.84], [10.719, 10.038, 8.709], [2.855, 9.353, 5.206], [7.113, 3.987, 0.091], [3.375, 0.379, 0.241], [6.984, 2.771, 2.576], [8.899, 9.433, 0.575]], "Sn": [[10.28, 6.056, 9.17], [2.5, 0.441, 4.392], [6.751, 0.687, 8.322], [0.108, 5.316, 3.78], [2.641, 9.754, 1.566], [7.703, 8.33, 10.153]]}}, "run_times": ["melt and quench on the learned potential PET-MAD-S 1.6 (with VASP's single points, to correct its pressure), 6 runs (98 to 103 atoms): 2,667 to 4,791 s each on 16 vCPUs (AMD EPYC).", "r²SCAN+rVV10 relaxation in VASP, 6 runs (98 to 103 atoms): 847 to 8,630 s each on 16 vCPUs (AMD EPYC).", "r²SCAN response to a field in VASP, 4 runs (98 to 100 atoms): 2,553 to 4,151 s each on 16 vCPUs (AMD EPYC).", "r²SCAN+rVV10 force constants in VASP, 4 runs (98 to 100 atoms): 1,319 to 2,201 s each on 16 vCPUs (AMD EPYC, Intel Xeon).", "r²SCAN+rVV10 elastic constants in VASP, 6 runs (98 to 103 atoms): 2,571 to 6,974 s each on 16 vCPUs (AMD EPYC, Intel Xeon).", "HSE06 levels in VASP, 4 runs (98 to 100 atoms): 224 to 446 s each on 16 vCPUs (AMD EPYC).", "r²SCAN optical spectrum in VASP, 4 runs (98 to 100 atoms): 1,171 to 2,461 s each on 16 vCPUs (AMD EPYC, Intel Xeon)."]}